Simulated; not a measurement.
{"formula": "Tl2VF4", "space_group": "I4/mmm", "property": "effective masses", "method": {"name": "r²SCAN+U without spin–orbit coupling or phonons, as the bare bands' conductivity masses, averaged over each edge's carriers at 300 K", "program": "The DFT code and BoltzTraP2 26.3.1"}, "notes": ["A carrier's mass is the harmonic mean over directions.", "The distance to the next band is the least at one k-point, among the states within 0.1 eV of the edge.", "The masses are averaged over magnetic domains.", "Spin–orbit coupling on its heavy atoms can change the masses markedly.", "The moments are held in their order, which a real crystal may have lost at 300 K. Another order, even of nearly the same energy, can halve or double a heavy mass.", "Values are capped at 50 mₑ. A heavier mass is only rough, and the interpolation's noise can make it far too light.", "These masses can depend strongly on the U, and with the same U two codes differed by a quarter in one of our tests. Real carriers in such a crystal may hop as small polarons, which are left out.", "The remaining notes are on the crystal's structure and ground state.", "In our tests on five chlorides and bromides, the gap in r²SCAN with a U was up to 1.5 eV too narrow. We have tested no fluoride, whose gap may be several eV too narrow.", "With spin–orbit coupling a gap in r²SCAN+U is usually too narrow, so it needn't be nearer the real one than the gap without.", "r²SCAN+U can choose the wrong magnetic order, or give one to a crystal that really has none."], "caution": "Some of these results are doubtful; see the notes after them.", "values": {"electron_mass_mₑ": 0.53, "electron_masses_by_direction_mₑ": {"in the ab plane": 0.48, "along c": 0.66}, "electron_density_of_states_mass_mₑ": 1.2, "effective_density_of_conduction_states_at_300_K_per_cm3": 3.2e+19, "distance_to_the_next_conduction_band_of_its_spin_eV": 0.04, "hole_mass_mₑ": "over 50", "hole_masses_by_direction_mₑ": {"in the ab plane": "over 50", "along c": "over 50"}, "hole_density_of_states_mass_mₑ": 37, "effective_density_of_valence_states_at_300_K_per_cm3": 5.6e+21, "distance_to_the_next_valence_band_of_its_spin_eV": 0.0}, "structure": {"cell": {"a": 4.147, "c": 13.941}, "sites": [["Tl", "4e", 0, 0, 0.3498], ["V", "2a", 0, 0, 0], ["F", "4c", 0, 0.5, 0], ["F", "4e", 0, 0, 0.1492]], "relaxed_in": "r²SCAN+U (U = 1 eV on V)", "starting_structure": "a calculated one from the Alexandria database"}, "ground_state": {"method": "r²SCAN+U", "program": "dft", "energy_above_hull_meV_per_atom": 31, "magnetic_order": "antiferromagnetic"}, "notes_on_the_results": {"notes": ["Holes: 63 mₑ in the ab plane and 120 along c, with a harmonic mean of 74. Their density-of-states mass, with all bands and valleys, is 36.7 mₑ. At the edge's own wavevector, the next band of its spin lies 0.09 eV lower. Among the states within 0.1 eV of the edge, that vertical distance falls to zero.", "The gap of these bands, 0.81 eV, is well under HSE06's, 1.61, but HSE06 can overstate the gaps of such compounds, so either may be the nearer.", "The magnetic cell is twice as large as the crystal's primitive cell. That folds the bands, so the next band can be the same one, brought from another wavevector.", "A check of the slopes at some points suggests that the interpolation makes the holes about 10% too heavy."], "on_the_method": {"known_error": "We have no test on magnets or on bands as narrow as its holes', whose masses depend strongly on the functional and the U, and whose real carriers often hop as small polarons."}}, "run_times": {"this_property": ["r²SCAN+U single point with band energies, 7 runs (14 atoms, 200 k-points, spin-polarised): from 10 s (bands at 1 k-point) to 48 s (bands at 320 k-points) on 16 vCPUs (AMD EPYC), summing to 2.8 min.", "BoltzTraP2, band interpolation and Boltzmann transport (14 atoms, 10 bands, 660 irreducible k-points): 24 s on 4 vCPUs (AMD EPYC).", "Together these used 47 vCPU-minutes."]}}